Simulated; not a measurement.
{"formula": "Sc2HfRh4Zn", "space_group": "R-3m", "property": "relaxed structure and formation energy", "method": {"name": "r²SCAN", "program": "dft", "known_error": "On alloys and other crystals with few anions or none in our tests, it missed measured formation enthalpies by 0.05 eV per atom and volumes by 1.5% on average. Its competing phases and elements may have used any of our builds. Put on one zero, their energies agreed within 0.13 meV per atom in nine of ten, but about one magnetic run in fifty ended in another state."}, "notes": ["A learned potential took the relaxation's first steps, and DFT finished it. No distortion of lower symmetry was looked for, except any that an order of spins or orbitals brings, so the crystal may be unstable against one.", "The values with spin–orbit coupling rest on a further run, with no atom moved. All the others leave it out.", "The hull is built from a list of measured and predicted phases of these elements, in the same method. Most of those were relaxed by a learned potential and then loosely by DFT, which in a few left the potential's cell as it was.", "In our tests the cohesive energies of 22 transition metals missed by 0.4 eV per atom on average, and a compound carries its elements' errors in proportion.", "The states at the Fermi level are averaged over about 0.1 eV.", "A label such as Rh1 counts that element's sites, in the structure's order.", "The formation energy is relative to hcp Sc (ferromagnetic in r²SCAN, unlike the real metal; the moments lower that metal by about 40 meV per Sc atom), hcp Hf, fcc Rh and hcp Zn.", "Our list of phases has no other structure of this formula, so none was compared."], "values": {"formation_energy_eV_per_atom": -0.966, "energy_above_hull_meV_per_atom": 21, "cohesive_energy_eV_per_atom": 5.67, "band_gap_eV": 0.0, "states_at_fermi_level_per_eV_per_atom": 0.23, "unenhanced_sommerfeld_coefficient_mJ_per_K2_per_mol_of_atoms": 0.54, "density_g_per_cm3": 9.78, "volume_Å3_per_atom": 15.83, "magnetic_order": "none", "formation_energy_with_spin_orbit_eV_per_atom": -0.966, "band_gap_with_spin_orbit_eV": 0.0, "states_at_fermi_level_with_spin_orbit_per_eV_per_atom": 0.23, "dimensions_of_bonding": 3, "is_polar": false, "nearest_neighbours_Å": {"Sc–Rh": 2.64, "Hf–Rh": 2.69, "Rh–Zn": 2.76}, "neighbours": {"Sc": "8 Rh at 2.64 to 2.87 Å, 3 Zn at 3.08 Å and 3 Hf at 3.25 Å", "Hf": "8 Rh (2 at 2.69 and 6 at 2.73 Å) and 6 Sc at 3.25 Å", "Rh1": "4 Sc (1 at 2.64 and 3 at 2.68 Å), 1 Hf at 2.69 Å, 3 Zn at 2.76 Å and 6 Rh (3 at 3.14 and 3 at 3.22 Å)", "Rh2": "3 Hf at 2.73 Å, 1 Zn at 2.76 Å, 4 Sc (3 at 2.80 and 1 at 2.87 Å) and 6 Rh at 3.14 Å", "Zn": "8 Rh at 2.76 Å and 6 Sc at 3.08 Å"}, "lowest_mixture_of_other_formulas": [{"formula": "ScRh", "space_group": "Pm-3m", "share_of_atoms": 0.5, "formation_energy_eV_per_atom": -1.075, "structure_is_from": "the Materials Project"}, {"formula": "HfRh2Zn", "space_group": "Fm-3m", "share_of_atoms": 0.5, "formation_energy_eV_per_atom": -0.9, "structure_is_from": "the Materials Project"}], "energy_above_that_mixture_meV_per_atom": 21}, "structure": {"cell": {"a": 4.475, "c": 21.9}, "sites": [["Sc", "6c", 0, 0, 0.243], ["Hf", "3a", 0, 0, 0], ["Rh", "6c", 0, 0, 0.1226], ["Rh", "6c", 0, 0, 0.3742], ["Zn", "3b", 0, 0, 0.5]], "relaxed_in": "r²SCAN", "before_relaxation": {"source": "a calculated one from the Alexandria database", "space_group": "R-3m", "cell": {"a": 4.512, "c": 22.006}, "sites": [["Sc", "6c", 0, 0, 0.2433], ["Hf", "3a", 0, 0, 0], ["Rh", "6c", 0, 0, 0.1223], ["Rh", "6c", 0, 0, 0.3739], ["Zn", "3b", 0, 0, 0.5]]}}, "notes_on_the_results": {"notes": ["No lower state came from starting with parallel spins.", "Its electrons could fill whole bands, but these overlap the next by at least 0.93 eV."]}, "run_times": {"relaxation_and_ground_state": ["The learned potential PET-MAD, first guess at the structure, which DFT may not use (8 atoms): 16 s on 4 vCPUs (AMD EPYC).", "r²SCAN single point, 5 runs (8 atoms): from 8 s (256 k-points, light settings) to 18 s (864 k-points) on 4 vCPUs (AMD EPYC), summing to 65 s.", "r²SCAN relaxation (8 atoms, 338 k-points, 5 steps): 19 s on 4 vCPUs (Intel Xeon).", "r²SCAN single point with band energies (8 atoms, 392 k-points, bands at 180 k-points): 9 s on 16 vCPUs (AMD EPYC).", "r²SCAN single point with density of states (8 atoms, 196 k-points, 1,568-point k-mesh for the density of states): 23 s on 4 vCPUs (AMD EPYC).", "r²SCAN+SOC single point with density of states (8 atoms, 196 k-points, 1,568-point k-mesh for the density of states): 27 s on 16 vCPUs (AMD EPYC).", "Together these used 18 vCPU-minutes."]}}